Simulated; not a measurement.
{"material": "K(110) on B-ended ZrB₂(0001) (aluminium diboride structure)", "family": "metal films on borides", "design": {"metal": "K(110)", "substrate": "ZrB2(0001):B"}, "interface": "K(110) on B-ended ZrB₂(0001) (aluminium diboride structure)", "metal_structure": "bcc", "model": "A clean film on a clean face, at 0 K. It is strained to a common cell with at least six of its atoms to a layer, and never to a smaller one or a multiple of that, even where the two lattices match, so it usually meets the face at many different sites. The work of adhesion is the work to part them, or twice the metal's surface energy if that is less. The contact angle follows from it by the Young–Dupré equation.", "method": "r²SCAN+rVV10 with PAW at 450 eV, in the DFT code. The learned potential PET-MAD searched for the face's reconstruction and the film's placing, and DFT relaxed the lowest that it found, with the ceramic's lower half held and the film's outer layers rigid. There is no dipole correction. Each material's crystal and surface energy, and an insulator's band edges, were calculated once beforehand, and aren't among this design's timed runs.", "check_against_measurements": {"summary": "The work of adhesion was compared with published wetting, mostly read at second hand (Samsonov 1973, Passerone 2006 and 2007, and others). Nearly all is of liquid drops, whose works were divided by 0.78, the median ratio of the liquids' measured tensions to the calculated surface energies. On 18 pairs, changes were 1.21 J/m² off, against 1.36 for predicting none. All 18 were calculated to wet fully, though 13 were measured at over 90°, perhaps on oxidised faces. Each value is then twice the metal's surface energy, whatever the substrate. With one disputed pair, Cu on TiB₂, the method is no better than predicting no change. The height is unchecked. Those pairs are all on TiB₂, ZrB₂ and HfB₂, so the other borides are unchecked, as are films of Sb, Bi and compounds.", "properties": {"work of adhesion": {"bar": "missed, with an error in a change of 1.21 J/m² where at most 0.45 was allowed, and 55% of signs right where 80% were needed", "least_change_taken_as_resolved": "1.3 J/m²"}}}, "known_limit": "The work to part is the strained film's, while the metal's surface energy is the unstrained one. The contact angle, the cap on the work of adhesion and any interface energy therefore mix the two, and may be biased where the strain changes the film's area by over 5%, as it does in this cell. The size of that bias wasn't calculated.", "caution": "Some of these results are doubtful; see the notes after them.", "work_of_adhesion_J_per_m2": 0.26, "work_to_part_J_per_m2": 1.94, "work_to_part_before_sides_relax_J_per_m2": 2.03, "work_to_part_by_PET_MAD_J_per_m2": 1.46, "given_back_as_sides_relax_J_per_m2": {"film": 0.07, "ceramic": 0.03}, "contact_angle_degrees": 0, "metal_surface_energy_J_per_m2": 0.13, "ceramic_surface_energy_mean_of_both_faces_J_per_m2": 4.35, "first_layer_above_highest_ceramic_atom_angstrom": 2.39, "first_layer_to_nearest_ceramic_atom": {"K–B": {"least_angstrom": 2.85, "mean_angstrom": 2.88, "film_atoms": 6, "film_atoms_near_the_least": 6, "near_means_within_angstrom": 0.35}, "K–Zr": {"least_angstrom": 4.13, "mean_angstrom": 4.17, "film_atoms": 6, "film_atoms_near_the_least": 6, "near_means_within_angstrom": 0.35}}, "in_the_top_angstrom_of_a_cell_of_the_bare_face": "2 B", "area_angstrom2": 112.7, "film_principal_strains": [0.0057, -0.0603], "angle_as_laid_between_film_shortest_in_plane_bond_and_face_shortest_repeat_degrees": 12.2, "k_mesh": [3, 2, 1], "structure_relaxed_by_PET_MAD": {"cell_angstrom": [[6.328, 5.48, 0.0], [-11.074, 8.22, 0.0], [0.0, 0.0, 33.84]], "elements": ["B", "B", "B", "B", "B", "B", "B", "B", "B", "B", "B", "B", "B", "B", "B", "B", "B", "B", "B", "B", "B", "B", "B", "B", "B", "B", "Zr", "Zr", "Zr", "Zr", "Zr", "Zr", "Zr", "Zr", "Zr", "Zr", "Zr", "Zr", "Zr", "B", "B", "B", "B", "B", "B", "B", "B", "B", "B", "B", "B", "B", "B", "B", "B", "B", "B", "B", "B", "B", "B", "B", "B", "B", "B", "Zr", "Zr", "Zr", "Zr", "Zr", "Zr", "Zr", "Zr", "Zr", "Zr", "Zr", "Zr", "Zr", "B", "B", "B", "B", "B", "B", "B", "B", "B", "B", "B", "B", "B", "B", "B", "B", "B", "B", "B", "B", "B", "B", "B", "B", "B", "B", "Zr", "Zr", "Zr", "Zr", "Zr", "Zr", "Zr", "Zr", "Zr", "Zr", "Zr", "Zr", "Zr", "K", "K", "K", "K", "K", "K", "K", "K", "K", "K", "K", "K", "K", "K", "K", "K", "K", "K", "K", "K", "K", "K", "K", "K"], "positions_angstrom": [[-7.917, 6.404, 14.192], [-6.338, 9.141, 14.191], [0.002, 9.126, 14.238], [-4.746, 6.401, 14.296], [-3.157, 9.138, 14.222], [-3.155, 3.648, 14.239], [-1.565, 6.402, 14.186], [4.746, 6.396, 14.211], [0.002, 3.657, 14.218], [1.588, 6.379, 14.175], [-4.746, 11.864, 14.188], [-9.489, 9.136, 14.232], [3.177, 3.66, 14.187], [-6.332, 7.314, 14.237], [-4.745, 10.063, 14.174], [-4.742, 4.562, 14.295], [-3.162, 7.32, 14.243], [-1.59, 10.042, 14.186], [-1.568, 4.561, 14.194], [-0.004, 7.304, 14.216], [0.005, 1.828, 14.231], [1.586, 4.579, 14.19], [3.178, 7.303, 14.193], [-9.487, 7.305, 14.217], [-7.904, 10.048, 14.216], [4.738, 4.563, 14.184], [-7.909, 8.222, 12.531], [-6.328, 10.959, 12.52], [-6.323, 5.48, 12.55], [-4.746, 8.22, 12.54], [-3.157, 10.961, 12.527], [-3.165, 5.485, 12.554], [-1.582, 8.222, 12.533], [-1.578, 2.743, 12.533], [-0.002, 5.482, 12.526], [1.586, 8.224, 12.54], [-4.743, 13.702, 12.535], [1.584, 2.742, 12.535], [3.168, 5.486, 12.521], [-7.905, 6.393, 10.735], [-6.325, 9.132, 10.733], [0.003, 9.136, 10.739], [-4.744, 6.394, 10.741], [-3.163, 9.133, 10.736], [-3.163, 3.657, 10.738], [-1.584, 6.394, 10.736], [4.75, 6.396, 10.732], [0.002, 3.654, 10.734], [1.583, 6.397, 10.732], [-4.744, 11.876, 10.732], [-9.491, 9.135, 10.734], [3.164, 3.654, 10.73], [-6.326, 7.305, 10.738], [-4.744, 10.045, 10.732], [-4.744, 4.568, 10.741], [-3.164, 7.305, 10.739], [-1.578, 10.048, 10.735], [-1.584, 4.568, 10.736], [0.002, 7.309, 10.736], [0.002, 1.827, 10.734], [1.583, 4.566, 10.732], [3.164, 7.31, 10.733], [-9.49, 7.308, 10.734], [-7.91, 10.046, 10.733], [4.749, 4.568, 10.731], [-7.91, 8.22, 8.962], [-6.328, 10.96, 8.962], [-6.328, 5.48, 8.962], [-4.746, 8.22, 8.962], [-3.164, 10.96, 8.962], [-3.164, 5.48, 8.962], [-1.582, 8.22, 8.962], [-1.582, 2.74, 8.962], [0.0, 5.48, 8.962], [1.582, 8.22, 8.962], [0.0, 0.0, 8.962], [1.582, 2.74, 8.962], [3.164, 5.48, 8.962], [-7.91, 6.394, 7.189], [-6.328, 9.134, 7.189], [0.0, 9.134, 7.189], [-4.746, 6.394, 7.189], [-3.164, 9.134, 7.189], [-3.164, 3.654, 7.189], [-1.582, 6.394, 7.189], [4.746, 6.394, 7.189], [0.0, 3.654, 7.189], [1.582, 6.394, 7.189], [-4.746, 11.874, 7.189], [-9.492, 9.134, 7.189], [3.164, 3.654, 7.189], [-6.329, 7.307, 7.189], [-4.747, 10.047, 7.189], [-4.747, 4.566, 7.189], [-3.165, 7.307, 7.189], [-1.583, 10.047, 7.189], [-1.583, 4.566, 7.189], [-0.001, 7.307, 7.189], [-0.001, 1.826, 7.189], [1.581, 4.566, 7.189], [3.163, 7.307, 7.189], [-9.492, 7.307, 7.189], [-7.911, 10.047, 7.189], [4.745, 4.566, 7.189], [-7.91, 8.22, 5.5], [-6.328, 10.96, 5.5], [-6.328, 5.48, 5.5], [-4.746, 8.22, 5.5], [-3.164, 10.96, 5.5], [-3.164, 5.48, 5.5], [-1.582, 8.22, 5.5], [-1.582, 2.74, 5.5], [-0.0, 5.48, 5.5], [1.582, 8.22, 5.5], [6.328, 5.48, 5.5], [1.582, 2.74, 5.5], [3.164, 5.48, 5.5], [-4.897, 13.459, 16.617], [1.391, 14.235, 16.686], [-9.368, 15.981, 16.657], [-3.016, 16.697, 16.647], [-11.658, 19.12, 16.694], [-7.305, 19.256, 16.718], [-2.065, 13.354, 20.555], [-2.95, 8.99, 20.748], [-5.977, 16.007, 20.532], [-6.653, 11.707, 20.749], [-9.496, 18.736, 20.874], [-10.503, 14.349, 20.767], [-4.396, 12.388, 24.591], [0.614, 13.758, 24.591], [-8.087, 15.128, 24.591], [-3.077, 16.498, 24.591], [-11.778, 17.868, 24.591], [-6.769, 19.238, 24.591], [-1.891, 13.073, 28.34], [-3.209, 8.963, 28.34], [-5.582, 15.813, 28.34], [-6.9, 11.703, 28.34], [-9.273, 18.553, 28.34], [-10.592, 14.443, 28.34]]}, "structure_relaxed_by_DFT": {"cell_angstrom": [[6.328, 5.48, 0.0], [-11.074, 8.22, 0.0], [0.0, 0.0, 33.84]], "elements": ["B", "B", "B", "B", "B", "B", "B", "B", "B", "B", "B", "B", "B", "B", "B", "B", "B", "B", "B", "B", "B", "B", "B", "B", "B", "B", "Zr", "Zr", "Zr", "Zr", "Zr", "Zr", "Zr", "Zr", "Zr", "Zr", "Zr", "Zr", "Zr", "B", "B", "B", "B", "B", "B", "B", "B", "B", "B", "B", "B", "B", "B", "B", "B", "B", "B", "B", "B", "B", "B", "B", "B", "B", "B", "Zr", "Zr", "Zr", "Zr", "Zr", "Zr", "Zr", "Zr", "Zr", "Zr", "Zr", "Zr", "Zr", "B", "B", "B", "B", "B", "B", "B", "B", "B", "B", "B", "B", "B", "B", "B", "B", "B", "B", "B", "B", "B", "B", "B", "B", "B", "B", "Zr", "Zr", "Zr", "Zr", "Zr", "Zr", "Zr", "Zr", "Zr", "Zr", "Zr", "Zr", "Zr", "K", "K", "K", "K", "K", "K", "K", "K", "K", "K", "K", "K", "K", "K", "K", "K", "K", "K", "K", "K", "K", "K", "K", "K"], "positions_angstrom": [[-7.921, 6.398, 14.182], [-6.336, 9.138, 14.192], [-0.001, 9.123, 14.236], [-4.747, 6.401, 14.289], [-3.16, 9.138, 14.206], [-3.162, 3.644, 14.233], [-1.572, 6.398, 14.18], [4.744, 6.39, 14.213], [0.0, 3.657, 14.219], [1.582, 6.381, 14.171], [-4.745, 11.865, 14.189], [-9.492, 9.133, 14.238], [3.171, 3.655, 14.188], [-6.33, 7.315, 14.231], [-4.746, 10.059, 14.17], [-4.745, 4.559, 14.29], [-3.163, 7.317, 14.238], [-1.592, 10.042, 14.18], [-1.57, 4.561, 14.182], [-0.004, 7.302, 14.205], [0.001, 1.826, 14.238], [1.582, 4.575, 14.191], [3.172, 7.302, 14.193], [-9.491, 7.303, 14.217], [-7.906, 10.05, 14.213], [4.739, 4.564, 14.188], [-7.911, 8.221, 12.531], [-6.33, 10.959, 12.52], [-6.323, 5.48, 12.55], [-4.747, 8.218, 12.535], [-3.161, 10.961, 12.518], [-3.168, 5.479, 12.551], [-1.582, 8.22, 12.526], [-1.58, 2.738, 12.532], [-0.003, 5.479, 12.519], [1.583, 8.221, 12.535], [-4.745, 13.701, 12.533], [1.581, 2.739, 12.534], [3.166, 5.481, 12.521], [-7.906, 6.393, 10.742], [-6.327, 9.132, 10.74], [0.002, 9.136, 10.743], [-4.746, 6.392, 10.744], [-3.164, 9.132, 10.74], [-3.164, 3.656, 10.744], [-1.585, 6.393, 10.742], [4.747, 6.395, 10.739], [-0.0, 3.652, 10.74], [1.582, 6.396, 10.738], [-4.745, 11.875, 10.737], [-9.492, 9.134, 10.739], [3.162, 3.653, 10.737], [-6.327, 7.304, 10.744], [-4.746, 10.044, 10.738], [-4.746, 4.568, 10.744], [-3.166, 7.304, 10.743], [-1.579, 10.047, 10.742], [-1.586, 4.567, 10.742], [0.0, 7.308, 10.741], [0.0, 1.826, 10.739], [1.581, 4.565, 10.737], [3.163, 7.309, 10.741], [-9.491, 7.308, 10.74], [-7.911, 10.046, 10.739], [4.747, 4.567, 10.737], [-7.91, 8.22, 8.962], [-6.328, 10.96, 8.962], [-6.328, 5.48, 8.962], [-4.746, 8.22, 8.962], [-3.164, 10.96, 8.962], [-3.164, 5.48, 8.962], [-1.582, 8.22, 8.962], [-1.582, 2.74, 8.962], [0.0, 5.48, 8.962], [1.582, 8.22, 8.962], [0.0, 0.0, 8.962], [1.582, 2.74, 8.962], [3.164, 5.48, 8.962], [-7.91, 6.394, 7.189], [-6.328, 9.134, 7.189], [0.0, 9.134, 7.189], [-4.746, 6.394, 7.189], [-3.164, 9.134, 7.189], [-3.164, 3.654, 7.189], [-1.582, 6.394, 7.189], [4.746, 6.394, 7.189], [0.0, 3.654, 7.189], [1.582, 6.394, 7.189], [-4.746, 11.874, 7.189], [-9.492, 9.134, 7.189], [3.164, 3.654, 7.189], [-6.329, 7.307, 7.189], [-4.747, 10.047, 7.189], [-4.747, 4.566, 7.189], [-3.165, 7.307, 7.189], [-1.583, 10.047, 7.189], [-1.583, 4.566, 7.189], [-0.001, 7.307, 7.189], [-0.001, 1.826, 7.189], [1.581, 4.566, 7.189], [3.163, 7.307, 7.189], [-9.492, 7.307, 7.189], [-7.911, 10.047, 7.189], [4.745, 4.566, 7.189], [-7.91, 8.22, 5.5], [-6.328, 10.96, 5.5], [-6.328, 5.48, 5.5], [-4.746, 8.22, 5.5], [-3.164, 10.96, 5.5], [-3.164, 5.48, 5.5], [-1.582, 8.22, 5.5], [-1.582, 2.74, 5.5], [-0.0, 5.48, 5.5], [1.582, 8.22, 5.5], [6.328, 5.48, 5.5], [1.582, 2.74, 5.5], [3.164, 5.48, 5.5], [-4.906, 13.451, 16.653], [1.471, 14.202, 16.686], [-9.392, 15.938, 16.684], [-2.993, 16.682, 16.661], [-11.664, 19.138, 16.704], [-7.29, 19.21, 16.716], [-2.067, 13.289, 20.649], [-3.006, 8.989, 20.788], [-5.869, 15.987, 20.634], [-6.73, 11.699, 20.781], [-9.456, 18.748, 20.889], [-10.502, 14.4, 20.819], [-4.397, 12.391, 24.604], [0.613, 13.761, 24.604], [-8.088, 15.131, 24.604], [-3.079, 16.501, 24.604], [-11.779, 17.871, 24.604], [-6.77, 19.241, 24.604], [-1.892, 13.076, 28.353], [-3.21, 8.966, 28.353], [-5.583, 15.816, 28.353], [-6.902, 11.706, 28.353], [-9.275, 18.556, 28.353], [-10.593, 14.446, 28.353]]}, "work_of_adhesion_is_capped": "The calculated work to part is larger than the metal's own work of cohesion, so the work of adhesion is the latter. The work to part is the interface's, and a margin of under about 0.1 J/m² doesn't settle which would break first.", "notes_on_the_results": {"warnings": ["The first layer's atoms have moved sideways against one another by 0.8 Å in rms, so that layer has turned or rearranged under the rest of the film, and the results are for that structure. In PET-MAD this placing takes 1.46 J/m² to part, against a median of 1.46 for all 16."]}, "run_times": ["search of a film's placings with PET-MAD (141 atoms): 111 s on 16 vCPUs (AMD EPYC).", "r²SCAN+rVV10 relaxation of a slab, 5 runs (24 to 141 atoms): 27 to 214 s each on 16 vCPUs (AMD EPYC, Intel Xeon)."]}